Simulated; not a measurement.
{"formula": "Mg2AgZn3", "space_group": "Fmmm", "property": "relaxed structure and formation energy", "method": {"name": "r²SCAN", "program": "dft", "known_error": "On alloys and other crystals with few anions or none in our tests, it missed measured formation enthalpies by 0.05 eV per atom and volumes by 1.5% on average. Its competing phases and elements may have used any of our builds. Put on one zero, their energies agreed within 0.13 meV per atom in nine of ten, but about one magnetic run in fifty ended in another state."}, "notes": ["A learned potential took the relaxation's first steps, and DFT finished it. No distortion of lower symmetry was looked for, except any that an order of spins or orbitals brings, so the crystal may be unstable against one.", "The hull is built from a list of measured and predicted phases of these elements, in the same method. Most of those were relaxed by a learned potential and then loosely by DFT, which in a few left the potential's cell as it was.", "In our tests the cohesive energies of 22 transition metals missed by 0.4 eV per atom on average, and a compound carries its elements' errors in proportion.", "The states at the Fermi level are averaged over about 0.1 eV.", "A label such as Mg1 counts that element's sites, in the structure's order.", "The formation energy is relative to hcp Mg, fcc Ag and hcp Zn."], "structure": {"cell": {"a": 5.948, "b": 8.863, "c": 15.352}, "sites": [["Mg", "8f", 0.25, 0.25, 0.25], ["Mg", "8g", 0.2491, 0, 0], ["Ag", "8i", 0, 0, 0.1666], ["Zn", "8i", 0, 0, 0.3365], ["Zn", "16m", 0, 0.2455, 0.4183]], "relaxed_in": "r²SCAN", "before_relaxation": {"source": "a calculated one from the Alexandria database", "space_group": "Fmmm", "cell": {"a": 5.966, "b": 9.056, "c": 15.498}, "sites": [["Mg", "8f", 0.25, 0.25, 0.25], ["Mg", "8g", 0.2486, 0, 0], ["Ag", "8i", 0, 0, 0.1663], ["Zn", "8i", 0, 0, 0.337], ["Zn", "16m", 0, 0.2454, 0.4182]]}}, "values": {"formation_energy_eV_per_atom": -0.114, "energy_above_hull_meV_per_atom": 62, "cohesive_energy_eV_per_atom": 1.9, "band_gap_eV": 0.0, "states_at_fermi_level_per_eV_per_atom": 0.24, "unenhanced_sommerfeld_coefficient_mJ_per_K2_per_mol_of_atoms": 0.57, "density_g_per_cm3": 5.79, "volume_Å3_per_atom": 16.86, "magnetic_order": "none", "dimensions_of_bonding": 3, "is_polar": false, "nearest_neighbours_Å": {"Zn–Zn": 2.51, "Ag–Zn": 2.61, "Mg–Zn": 2.92, "Mg–Ag": 2.96}, "neighbours": {"Mg1": "4 Ag at 2.96 Å, 2 Mg at 2.97 Å and 8 Zn at 2.98 Å", "Mg2": "10 Zn (6 at 2.92 and 4 at 2.98 Å), 2 Ag at 2.96 Å and 2 Mg at 2.96 and 2.98 Å", "Ag": "5 Zn (3 at 2.61 and 2 at 2.97 Å) and 6 Mg at 2.96 Å", "Zn1": "2 Zn at 2.51 Å, 3 Ag (1 at 2.61 and 2 at 2.97 Å) and 6 Mg (2 at 2.92 and 4 at 2.98 Å)", "Zn2": "4 Zn (2 at 2.51 and 2 at 2.98 Å), 1 Ag at 2.61 Å and 6 Mg (2 at 2.92 and 4 at 2.98 Å)"}, "shortest_distances_of_other_pairs_Å": {"Ag–Ag": 3.92}, "lowest_mixture_of_other_formulas": [{"formula": "MgZn2", "space_group": "P6_3/mmc", "share_of_atoms": 0.5, "formation_energy_eV_per_atom": -0.165, "structure_is_from": "the Materials Project"}, {"formula": "MgAgZn", "space_group": "Imma", "share_of_atoms": 0.5, "formation_energy_eV_per_atom": -0.17, "structure_is_by_analogy": true}], "energy_above_that_mixture_meV_per_atom": 53}, "notes_on_the_results": {"notes": ["The crystal lies 62 meV per atom above another structure of this formula, one from Alexandria in space group R-3m. That structure has a formation energy of −0.176 eV per atom and 16.7 Å³ per atom, and is listed with 6 atoms in its primitive cell. On its own mesh of k-points, that structure's gap is zero in r²SCAN.", "No lower state came from starting with parallel spins."]}, "run_times": {"relaxation_and_ground_state": ["The learned potential PET-MAD, first guess at the structure, which DFT may not use (12 atoms): 10 s on 4 vCPUs (Intel Xeon).", "r²SCAN single point, 4 runs (12 atoms): from 18 s (189 k-points, light settings) to 34 s (189 k-points, spin-polarised, light settings) on 4 vCPUs (Intel Xeon), summing to 1.8 min.", "r²SCAN single point (12 atoms, 504 k-points): 14 s on 16 vCPUs (Intel Xeon).", "r²SCAN relaxation, 2 runs (12 atoms): 9 s (245 k-points, 5 steps) and 28 s (504 k-points, 4 steps) on 16 vCPUs (Intel Xeon).", "r²SCAN single point with band energies (12 atoms, 240 k-points, bands at 195 k-points): 10 s on 16 vCPUs (AMD EPYC).", "Together these used 24 vCPU-minutes."]}}